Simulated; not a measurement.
{"formula": "DyMoB4", "space_group": "Pbam", "property": "Seebeck coefficient against doping and temperature", "of": {"carriers": "electrons"}, "method": {"name": "Boltzmann equation at a constant relaxation time, on HSE06's bands without spin–orbit coupling, as our own script fitted them to its levels and r²SCAN's", "program": "Our DFT code and BoltzTraP2 26.3.1", "known_error": "In our tests on 16 doped crystals with gaps under 1 eV in r²SCAN, it missed 66 measured coefficients by 20 μV/K in the median, and nine in ten by under 70. Those tests were with spin–orbit coupling."}, "notes": ["BoltzTraP2 interpolated the bands from 426 k-points that symmetry leaves distinct, and misses further points near the edges by about 3 meV.", "Each mass is that of one parabolic band with as many electrons and the same conductivity or Seebeck coefficient. Those are of the electrons alone, and count the undoped crystal's own among them.", "The values without an axis are for grains of all orientations side by side.", "While one sign of carrier conducts, the coefficient depends on how the relaxation time changes with energy, and not on its length. The second set of values has scattering in proportion to the density of states, which in doped crystals missed measurements by more, nearly always falling short, and sometimes had the wrong sign.", "The highest power factor is sought among the dopings of 10¹⁷ to 10²¹ per cm³ that give the coefficient the carriers' own sign, and leave the Fermi level within 0.5 eV of the gap.", "Doping only moves the Fermi level in the static crystal's bands, which is crude at 10²¹ per cm³. Phonon drag and polarons are left out, and whether the crystal can be so doped or so heated isn't calculated.", "The remaining notes are on the crystal's structure and ground state.", "Dy is calculated as trivalent, with its 4f electrons held in the core, so their moment and levels are left out. Its PAW file is pslibrary's, regenerated with an added f projector that was set by agreement with VASP.", "In an intermetallic compound, boride, carbide or silicide of a transition metal, the gap in r²SCAN can be too wide as well as too narrow."], "caution": "Some of these results are doubtful; see the notes after them.", "values": {"net_doping_per_cm3": [1e+18, 1e+19, 1e+20, 1e+21], "seebeck_coefficient_microvolt_per_K": {"300 K": [-556, -360, -182, -63], "600 K": [-218, -448, -275, -111], "900 K": [-43, -170, -311, -144]}, "seebeck_coefficient_with_scattering_by_density_of_states_microvolt_per_K": {"300 K": [-476, -281, -114, -21], "600 K": [-137, -366, -199, -58], "900 K": [53, -62, -236, -90]}, "seebeck_coefficient_by_axis_microvolt_per_K": {"a": {"300 K": [-557, -361, -181, -61], "600 K": [-375, -454, -271, -107], "900 K": [-201, -292, -314, -141]}, "b": {"300 K": [-556, -361, -185, -64], "600 K": [-494, -465, -278, -113], "900 K": [-322, -374, -324, -146]}, "c": {"300 K": [-554, -359, -182, -65], "600 K": [13, -428, -276, -113], "900 K": [134, 3, -298, -147]}}, "conductivity_over_relaxation_time_1e18_per_ohm_m_s": {"300 K": [0.057, 0.57, 5.5, 46], "600 K": [0.14, 0.52, 5.0, 43], "900 K": [1.1, 1.2, 4.5, 38]}, "conductivity_over_relaxation_time_by_axis_1e18_per_ohm_m_s": {"a": {"300 K": [0.066, 0.66, 6.5, 53], "600 K": [0.13, 0.6, 5.7, 48], "900 K": [0.95, 1.1, 5.0, 42]}, "b": {"300 K": [0.046, 0.45, 4.4, 39], "600 K": [0.084, 0.42, 4.1, 35], "900 K": [0.58, 0.75, 3.7, 32]}, "c": {"300 K": [0.059, 0.58, 5.7, 48], "600 K": [0.19, 0.55, 5.1, 44], "900 K": [1.8, 1.7, 4.7, 40]}}, "undoped_seebeck_coefficient_microvolt_per_K": {"300 K": 3, "600 K": -17, "900 K": -27}, "undoped_seebeck_coefficient_with_scattering_by_density_of_states_microvolt_per_K": {"300 K": -32, "600 K": 47, "900 K": 66}, "undoped_seebeck_coefficient_by_axis_microvolt_per_K": {"a": {"300 K": -247, "600 K": -224, "900 K": -188}, "b": {"300 K": -584, "600 K": -411, "900 K": -314}, "c": {"300 K": 360, "600 K": 216, "900 K": 147}}, "undoped_conductivity_over_relaxation_time_1e18_per_ohm_m_s": {"300 K": 0.00033, "600 K": 0.13, "900 K": 1.1}, "undoped_conductivity_over_relaxation_time_by_axis_1e18_per_ohm_m_s": {"a": {"300 K": 0.00032, "600 K": 0.11, "900 K": 0.93}, "b": {"300 K": 0.00017, "600 K": 0.063, "900 K": 0.56}, "c": {"300 K": 0.00051, "600 K": 0.2, "900 K": 1.8}}, "undoped_carriers_of_each_sign_per_cm3": {"300 K": 2900000000000000.0, "600 K": 1.2e+18, "900 K": 1.3e+19}, "fermi_level_above_the_conduction_band_bottom_eV": {"300 K": [-0.1, -0.04, 0.04, 0.18], "600 K": [-0.23, -0.14, -0.01, 0.16], "900 K": [-0.25, -0.23, -0.09, 0.13]}, "conductivity_mass_in_electron_masses": {"300 K": [0.5, 0.5, 0.51, 0.61], "600 K": [0.56, 0.56, 0.57, 0.66], "900 K": [0.64, 0.64, 0.65, 0.74]}, "seebeck_mass_in_electron_masses": {"300 K": [1.6, 1.6, 1.8, 2.2], "600 K": [1.9, 1.9, 1.9, 2.0], "900 K": [1.9, 1.9, 1.9, 1.9]}, "highest_power_factor_over_relaxation_time_1e10_W_per_m_K2_s": {"300 K": 21, "600 K": 56, "900 K": 81}, "doping_at_that_power_factor_per_cm3": {"300 K": 3e+20, "600 K": 6e+20, "900 K": 7e+20}, "seebeck_coefficient_at_that_power_factor_microvolt_per_K": {"300 K": -115, "600 K": -147, "900 K": -167}, "gap_of_these_bands_eV": 0.49}, "structure": {"cell": {"a": 6.015, "b": 11.622, "c": 3.62}, "sites": [["Dy", "4g", 0.1272, 0.1495, 0], ["Mo", "4g", 0.1287, 0.4169, 0], ["B", "4h", 0.0241, 0.6934, 0.5], ["B", "4h", 0.1139, 0.5474, 0.5], ["B", "4h", 0.1337, 0.9681, 0.5], ["B", "4h", 0.2139, 0.814, 0.5]], "relaxed_in": "r²SCAN", "starting_structure": "a calculated one from the Materials Project"}, "ground_state": {"method": "r²SCAN", "program": "our DFT code", "energy_above_hull_meV_per_atom": 0, "magnetic_order_without_4f_moments": "none"}, "notes_on_the_results": {"notes": ["The bands are r²SCAN's, corrected by a fit to HSE06's own levels at 58 k-points. Near the edges the fit misses a point that is left out of it by about 8 meV, on average.", "The bands have a gap of 0.49 eV, against a gap of 0.30 eV in r²SCAN. The 4f electrons of Dy are held in the core. That leaves out their moments, which would scatter the carriers, and their levels, which may lie in the gap and trap them.", "Within 0.3 eV of their bottom, the conduction bands have minima at a point near k = (0.38, 0, 0.09) (4 valleys), at a point near k = (0, 0, 0.25) (2 valleys, 0.15 eV higher) and at a point near k = (0.3, 0.5, 0.14) (4 valleys, 0.15 eV higher). Here k is in the reciprocal axes of the conventional cell. Valleys with a barrier of under 15 meV between them count as one.", "These bands leave out spin–orbit coupling, which our DFT code can't give with the PAW files that we made to hold 4f in the core. It would change the coefficient wherever it splits or moves a band's edge. In VASP's r²SCAN, the bands have a gap of 0.29 eV with it, and a gap of 0.30 eV without.", "The undoped crystal's own electrons and holes change the coefficient by 10 μV/K or more up to 10¹⁹ per cm³ at 600 K and up to 10²⁰ at 900 K, and the second set's often at heavier doping and lower temperature too. Those values hang on the gap, and on giving electrons and holes the same relaxation time.", "The undoped values hang on the gap, and the coefficient above all on the assumption that electrons and holes have the same relaxation time. At 300, 600 and 900 K the two sets disagree even in its sign, so the bands alone don't settle it. At 300 K they hold only for a perfect crystal, since a real one's defects can outnumber so few carriers."]}, "run_times": {"this_property": ["Our DFT code, r²SCAN single point with band energies, 4 runs (24 atoms, 72 k-points): from 12 s (bands at 40 k-points) to 25 s (bands at 172 k-points) on 16 vCPUs (Intel Xeon), summing to 80 s.", "Our DFT code, r²SCAN single point with band energies, 4 runs (24 atoms, 72 k-points): from 18 s (bands at 4 k-points) to 36 s (bands at 11 k-points) on 4 vCPUs (Intel Xeon), summing to 2.0 min.", "Gaussian-process model of a hybrid's correction to the bands, 4 runs: 1 to 2 s each on 4 vCPUs (AMD EPYC), summing to 7 s.", "Our DFT code, HSE06 single point with band energies, 3 runs (24 atoms, 30 k-points, light settings): from 3.1 min (bands at 18 k-points) to 5.0 min (bands at 14 k-points) on 16 vCPUs (Intel Xeon), summing to 12 min.", "BoltzTraP2, band interpolation and Boltzmann transport (24 atoms, 12 bands, 426 irreducible k-points): 14 s on 4 vCPUs (AMD EPYC).", "BoltzTraP2, band interpolation and search for valleys (24 atoms, 12 bands, 426 irreducible k-points): 10 s on 4 vCPUs (AMD EPYC).", "Together these used 3.7 vCPU-hours."]}}